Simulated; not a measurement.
{"property": "binding of a point defect to a dislocation", "host": "Si", "host_structure": "diamond-cubic", "dislocation": "30° Shockley partial", "burgers_vector": "1/6⟨112⟩, 2.22 Å long", "line": "⟨110⟩", "glide_plane": "{111}", "form": "glide set, with its core atoms paired along the line", "defect": "interstitial La", "series": ["Interstitials at the 30° Shockley partial in Si, by defect", "Interstitial La at the dislocations of Si, by dislocation", "Interstitial La at the 30° Shockley partial in diamond-cubic elements, by host"], "definition": "The defect's energy in the perfect crystal less that at its best place found at the core, each over the same cell without it, so that a positive value means attraction. The defect is defined by the atoms added and removed, and may take any shape. The main value has the Fermi level at the middle of each method's own gap, and on each side the charge that HSE06 makes stable there, among those found. The cores' own bands keep their filling.", "cell": "A periodic cell of 576 atoms, 15.4 Å long along the line, has two straight dislocations of opposite sign, joined by a ribbon of intrinsic stacking fault. Each lies 18 Å from the nearest other, and the cell was strained to cancel its mean stress, except along the line. One dislocation takes the defect.", "method": "Plane-wave PAW DFT in our DFT code, at 0 K, with no vibrations or spin–orbit coupling. Every run has a cutoff of 330 eV (the middle of its fade, and below the program's default for many elements) and Gaussian smearing of 0.01 eV. r²SCAN relaxed the structures, at its own lattice. The values in HSE06 and a dielectric-dependent r²SCAN hybrid (8.5% exact exchange, which is 1/ε∞ in r²SCAN) are single points on those. Each supercell's energy follows our DFT code's search for lower electronic states, magnetic ones included. The reference is a perfect supercell of 576 atoms with the same length along the line. Forces are under 0.02 eV/Å, at the k-point (¼, ¼, ¼). Charged cells have Kumagai and Oba's correction, with r²SCAN's static permittivity (a mean of 11.7), and the two cells are aligned by the potential at the atoms farthest from the cores. A charge counts only where our own test finds its carriers bound to the defect, and not spread through the cell or along a core. A carrier that only a hybrid's own relaxation would trap is missed.", "search": "At the core the learned potential PET-MAD made 96 relaxations, from unlike hollows and other places and from random leaps. At each charge of the main search another learned potential relaxed 76 starts. In 136 more in all, the interstitial had changed places with a near atom. DFT relaxed 8 structures: the lowest of those, and at other charges its own lowest. The perfect crystal was searched likewise, with 14 in DFT.", "known_errors": "This kind of calculation missed its small check against measurements. In Si, r²SCAN binds neutral O 44% and neutral B 90% more strongly than measured, and neutral Au 53% more weakly, though measurements average over sites. A weaker check of sites, mostly against images of nitride alloys, passed with 9 of 10: in eight cases in GaN, AlN and diamond (four from one experiment) r²SCAN puts the solute on the observed side of the core, as its size alone would, and in GaN it picks the dislocation that gathers more Al, but not the one that gathers more Mg. Binding energies in other hosts, and the charge levels, are unchecked. In 15 repeats, a cell with 1.8 times the atoms changed r²SCAN's binding by 0.025 eV (3%) on average, and by up to 0.08 eV (20%) for a charged dopant in GaAs. In 5, a longer line changed it by 0.016 eV (1%) on average. In 29 random cases, two searches from different seeds, one twice as wide and neither with exchanges of atoms, gave main values within 0.05 eV in 25. For a vacancy and an interstitial in SiC they differed by 0.6 and 0.7 eV (19 and 66%). In 6 cases the energy at some charge differed by over 0.1 eV, so the other charges and the levels are less sure. On 67 bindings in 14 semiconductors, r²SCAN in VASP differed by 0.024 eV (2%) on average, and at most by 0.18 eV (43%), for Cu in InP. That leaves out five in which VASP ended in another spin state, and those in which it gave no value. In 58 tests of r²SCAN, PBEsol and RPBE on small cells, these settings gave forces within 0.5% of those at 600 eV with the default cores.", "charge": {"at_the_core": 1, "in_the_perfect_crystal": 1}, "binding_energy_eV": {"r²SCAN": 3.54, "HSE06": 3.5, "dielectric-dependent r²SCAN hybrid": 3.65}, "agreement": "All find attraction. They span 0.15 eV, or 4% of their mean size.", "by_charge": {"+3": {"r²SCAN at the core": "11 Si at 2.87–3.25 Å, 0.0 μB", "r²SCAN in the perfect crystal": "10 Si at 2.67–2.92 Å, 0.0 μB, and metastable, as freeing carriers to a band gains 0.32 eV"}, "+2": {"r²SCAN at the core": "11 Si at 2.87–3.34 Å, 1.0 μB", "r²SCAN in the perfect crystal": "10 Si at 2.84–3.50 Å, 1.0 μB, and metastable, as freeing carriers to a band gains 0.17 eV"}, "+1": {"r²SCAN at the core": "11 Si at 2.80–3.44 Å, 0.0 μB", "r²SCAN in the perfect crystal": "10 Si at 2.91–3.52 Å, 0.0 μB", "binding_eV": {"r²SCAN": 3.54, "HSE06": 3.5}}, "0": {"r²SCAN at the core": "leaves electrons in a band", "r²SCAN in the perfect crystal": "8 Si at 2.84–3.13 Å, 1.0 μB"}, "−1": {"r²SCAN at the core": "leaves electrons in a band", "r²SCAN in the perfect crystal": "8 Si at 2.80–3.13 Å, 0.0 μB"}}, "charge_levels": {"about": "Transitions between the charges that count, in eV above the perfect crystal's valence edge, so with no shallow, hydrogen-like ones. HSE06 has only the charges that r²SCAN makes stable in or near its gap, at the core or in the crystal. The core's are given only within the window in which the clean core stays neutral, as judged by the clean array's bands and by opening a bond to trap two carriers.", "r²SCAN": {"crystal's_gap": 0.77, "in_the_perfect_crystal": {"+1/0": 0.43, "0/−1": 0.7}, "window": [0.14, 0.73], "at_the_core": {"+2/+1": 0.19}, "binding_eV_with_the_Fermi_level_at_the_window's_ends": [3.59, 3.21]}, "HSE06": {"crystal's_gap": 1.15, "in_the_perfect_crystal": {"+3/+1": 0.13, "+1/0": 0.67, "0/−1": 1.0}, "window": [0.16, 1.11], "at_the_core": {"+3/+2": 0.34, "+2/+1": 0.42}, "binding_eV_with_the_Fermi_level_at_the_window's_ends": [3.95, 2.95]}}, "by_place": {"about": "r²SCAN's binding at each unlike place that it relaxed, with the charge +1 there and in the perfect crystal.", "columns": ["x from the core's middle (Å)", "y", "the clean site's volume (% over the crystal's)", "nearest atoms", "binding (eV)"], "rows": [[0.0, -0.9, 5.3, "11 Si at 2.80–3.44 Å", 3.54], [0.1, 0.8, 3.6, "11 Si at 2.78–3.35 Å", 3.18]]}, "structures_in_r²SCAN": {"about": "Of the main states. Atoms are given in Å from the guest, with z along the line, and at the core y normal to {111}. The crystal's nearest neighbours are 2.36 Å apart. An interstitial's clean site is the six nearest atoms of the clean cell. A Löwdin charge depends on its basis, and suits only a comparison of the two places.", "clean_core": {"period_ang": 7.7, "in_7.70_ang_of_line": {"rings_of_3_4_5_or_7_atoms": {"5": 3}, "atoms_without_their_four_usual_neighbours": {}}, "shortest_and_longest_bonds_ang": {"Si–Si": [2.31, 2.46]}, "least_and_greatest_bond_angle_deg": [90, 126]}, "at_the_core": {"ang_from_the_core's_middle": 0.9, "side": "away from the extra half-plane (stretched)", "clean_site's_Voronoi_volume_percent_over_the_crystal's": 5.3, "electron's_potential_energy_at_the_clean_site_over_the_far_atoms'_eV": -0.13, "nearest_atoms": "11 Si at 2.80–3.44 Å", "host_atoms_that_moved_over_0.3_bonds": 0, "Lowdin_charge_e": 0.27, "moment_added_to_the_cell_muB": 0.0, "charge_correction_eV": 0.08, "atoms": ["La 0.00 0.00 0.00", "Si -0.29 -2.60 1.01", "Si -2.00 -1.56 -1.29", "Si 2.15 0.62 1.89", "Si -2.15 0.72 -1.88", "Si 1.94 -1.83 1.49", "Si -1.99 0.66 2.32", "Si 2.10 0.67 -2.25", "Si -0.01 1.67 -2.67", "Si 0.11 1.66 2.75", "Si -3.00 1.48 0.26", "Si 3.11 1.46 -0.18", "Si 1.76 -1.70 -2.52", "Si -1.65 -1.69 2.70", "Si -0.57 -2.37 -2.95", "Si 2.92 -2.49 -0.59"]}, "in_the_perfect_crystal": {"nearest_atoms": "10 Si at 2.91–3.52 Å", "host_atoms_that_moved_over_0.3_bonds": 2, "Lowdin_charge_e": 0.6, "moment_added_to_the_cell_muB": 0.0, "charge_correction_eV": 0.08, "atoms": ["La 0.00 0.00 0.00", "Si 0.46 2.87 0.22", "Si 0.45 -2.87 0.24", "Si -1.90 -2.24 0.24", "Si -0.71 2.22 -1.82", "Si -0.67 2.10 2.23", "Si 1.61 -2.08 -1.74", "Si 1.58 -2.00 2.19", "Si 2.71 2.00 0.23", "Si -2.86 1.20 -1.67", "Si -2.85 -1.20 -1.69", "Si -2.85 1.18 2.14", "Si -2.85 -1.20 2.16", "Si 0.45 -1.18 -3.59", "Si 0.47 1.20 -3.60"]}}, "run_times": ["r²SCAN relaxation of the host alone in the dipole's cell, with a search for lower electronic states, in our DFT code (576 atoms): 293 s on 32 vCPUs (AMD EPYC).", "a search of a defect's sites and shapes, with the learned potential PET-MAD, 2 runs (576 atoms): 256 to 327 s each on 16 vCPUs (Intel Xeon).", "r²SCAN relaxation of the defect in the dipole's cell, with a search for lower electronic states, in our DFT code, 8 runs (577 atoms): 343 to 1,449 s each on 32 vCPUs (AMD EPYC, Intel Xeon).", "relaxations with a learned potential, and not DFT, 18 runs (577 atoms): 7 to 21 s each on one shared H100.", "HSE06 single point of the defect in the dipole's cell, with a search for lower electronic states, in our DFT code, 3 runs (577 atoms): 48 to 52 s each on one H100.", "HSE06 single point of the host alone in the dipole's cell, with a search for lower electronic states, in our DFT code (576 atoms): 46 s on one H100.", "r²SCAN relaxation of carriers that the clean core traps, in the dipole's cell, with a search for lower electronic states, in our DFT code, 2 runs (576 atoms): 335 to 360 s each on 32 vCPUs (AMD EPYC).", "dielectric-dependent r²SCAN hybrid single point of the defect in the dipole's cell, with a search for lower electronic states, in our DFT code (577 atoms): 63 s on one H100.", "dielectric-dependent r²SCAN hybrid single point of the host alone in the dipole's cell, with a search for lower electronic states, in our DFT code (576 atoms): 57 s on one H200.", "r²SCAN relaxation of the host alone in the perfect supercell, with a search for lower electronic states, in our DFT code (576 atoms): 321 s on 32 vCPUs (AMD EPYC).", "r²SCAN relaxation of the defect in the perfect supercell, with a search for lower electronic states, in our DFT code, 14 runs (577 atoms): 369 to 3,440 s each on 32 vCPUs (AMD EPYC, Intel Xeon).", "HSE06 single point of the defect in the perfect supercell, with a search for lower electronic states, in our DFT code, 4 runs (577 atoms): 48 to 51 s each on one H100.", "HSE06 single point of the host alone in the perfect supercell, with a search for lower electronic states, in our DFT code (576 atoms): 47 s on one H100.", "dielectric-dependent r²SCAN hybrid single point of the defect in the perfect supercell, with a search for lower electronic states, in our DFT code (577 atoms): 61 s on one H100.", "dielectric-dependent r²SCAN hybrid single point of the host alone in the perfect supercell, with a search for lower electronic states, in our DFT code (576 atoms): 56 s on one H200."]}